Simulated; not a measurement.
{"formula": "SrLaCuGaO5", "space_group": "Cc", "property": "electric field gradients and quadrupole couplings", "method": {"name": "r²SCAN+U (U = 3 eV on Cu)", "program": "dft", "known_error": "In our tests on 74 crystals, none a known magnet or with a U, 83 quadrupole couplings lay typically 10% from the measured ones, but small ones can be far off, and in four salts with nearly degenerate d orbitals Fe's Mössbauer splittings were mostly 1.6 to 3 times too large."}, "notes": ["The gradients are for atoms at rest. Vzz is the tensor's principal value of largest size. A coupling is the size of eQVzz/h, for the isotope's tabulated quadrupole moment Q (Stone, IAEA, INDC(NDS)-0833, 2021). A site's number counts its element's sites in the structure's order.", "The gradients are those of the magnetic state, whose order, uneven filling of the orbitals or slight distortion can give a site a gradient or an asymmetry that the structure's symmetry forbids. Where it makes a site's atoms differ, the largest is given. An NQR line leaves out the hyperfine field of that order, which would split it.", "The remaining notes are on the crystal's structure and ground state.", "In our tests on ten oxides and oxychlorides of divalent Cu, the gap in r²SCAN with a U missed measured ones by 0.4 eV on average, and was from 1.0 too narrow to 0.4 too wide.", "r²SCAN+U can choose the wrong magnetic order, or give one to a crystal that really has none."], "caution": "Some of these results are doubtful; see the notes after them.", "structure": {"cell": {"a": 17.327, "b": 5.557, "c": 5.352, "beta": 107.68}, "sites": [["Sr", "4a", 0, 0.2343, 0], ["La", "4a", 0.2144, 0.267, 0.2107], ["Cu", "4a", 0.1062, 0.2482, 0.6058], ["Ga", "4a", 0.3614, 0.1829, 0.822], ["O", "4a", 0.1111, 0.4947, 0.3562], ["O", "4a", 0.1222, 0.001, 0.8731], ["O", "4a", 0.2633, 0.318, 0.7993], ["O", "4a", 0.3544, 0.1266, 0.4642], ["O", "4a", 0.4621, 0.2948, 0.9829]], "relaxed_in": "r²SCAN+U (U = 3 eV on Cu)", "starting_structure": "a calculated one from the Materials Project"}, "values": {"sites": {"Sr": {"Vzz_1e21_V_per_m2": -2.65, "asymmetry": 0.98, "isotope": "87Sr", "quadrupole_coupling_size_MHz": 19.5, "highest_NQR_line_MHz": 2.99}, "La": {"Vzz_1e21_V_per_m2": -11.4, "asymmetry": 0.38, "isotope": "139La", "quadrupole_coupling_size_MHz": 56.8, "highest_NQR_line_MHz": 12.0}, "Cu": {"Vzz_1e21_V_per_m2": -11.6, "asymmetry": 0.11, "Vzz_axis": "at 85° to its shortest bond (to O)", "isotope": "63Cu", "quadrupole_coupling_size_MHz": 62.0, "highest_NQR_line_MHz": 31.0}, "Ga": {"Vzz_1e21_V_per_m2": -9.62, "asymmetry": 0.14, "isotope": "69Ga", "quadrupole_coupling_size_MHz": 39.8, "highest_NQR_line_MHz": 20.0}, "O1": {"Vzz_1e21_V_per_m2": 8.42, "asymmetry": 0.35, "isotope": "17O", "quadrupole_coupling_size_MHz": 5.21, "highest_NQR_line_MHz": 1.53}, "O2": {"Vzz_1e21_V_per_m2": 8.14, "asymmetry": 0.39, "isotope": "17O", "quadrupole_coupling_size_MHz": 5.04, "highest_NQR_line_MHz": 1.47}, "O3": {"Vzz_1e21_V_per_m2": 5.51, "asymmetry": 0.27, "isotope": "17O", "quadrupole_coupling_size_MHz": 3.41, "highest_NQR_line_MHz": 1.01}, "O4": {"Vzz_1e21_V_per_m2": 6.34, "asymmetry": 0.67, "isotope": "17O", "quadrupole_coupling_size_MHz": 3.93, "highest_NQR_line_MHz": 1.1}, "O5": {"Vzz_1e21_V_per_m2": 7.0, "asymmetry": 0.12, "isotope": "17O", "quadrupole_coupling_size_MHz": 4.33, "highest_NQR_line_MHz": 1.3}}}, "ground_state": {"method": "r²SCAN+U", "program": "dft", "energy_above_hull_meV_per_atom": 3, "magnetic_order": "antiferromagnetic"}, "notes_on_the_results": {"notes": ["Among the atoms of Cu, Vzz lies along 2 different directions.", "By Löwdin's projections, Cu's d orbitals hold 9.32 electrons, and dxy + dx²−y² − (dxz + dyz)/2 − dz² is −0.58, with z along the axis of Vzz. These counts move charge from anions to cations, so they compare only between sites with like neighbours, and to about 0.03 electron. A positive imbalance makes Vzz more positive, but uneven p orbitals, which aren't counted, often outweigh it.", "Where the asymmetry is near 1, Vzz's sign and axis say little.", "The remaining notes are on the crystal's structure and ground state.", "The electrons with a U may settle in several states, and this is the lowest that a search found in this cell."]}, "run_times": {"this_property": ["r²SCAN+U single point with electric field gradients (18 atoms, 147 k-points, spin-polarised): 66 s on 16 vCPUs (AMD EPYC).", "r²SCAN+U single point (18 atoms, 147 k-points, spin-polarised): 72 s on 16 vCPUs (AMD EPYC).", "Together these used 37 vCPU-minutes."]}}